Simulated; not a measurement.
{"title": "InCH₃(g) → InCH₃*, on GaAs(001)-c(4×4)β", "sort": "adsorption of a growth species", "process": "epitaxy on GaAs from the vapour, or its doping, pretreatment or contamination", "equation": "InCH₃(g) → InCH₃*", "surface": "GaAs(001)-c(4×4)β: blocks of three As dimers on a whole layer of As. It is clean. In the equation, * marks a group on the surface.", "molecules": ["monomethylindium"], "series": [{"series": "adsorption of a growth species, as the reaction changes (crystal: GaAs; face: (001)-c(4×4)β; cover: none)", "what_changes": "the reaction", "here": "InCH₃(g) → InCH₃*"}, {"series": "adsorption of a growth species, as the crystal changes (reaction: InCH₃(g) → InCH₃*; face: (001)-c(4×4)β; cover: none)", "what_changes": "the crystal", "here": "GaAs"}, {"series": "adsorption of a growth species, as the face changes (reaction: InCH₃(g) → InCH₃*; crystal: GaAs; cover: none)", "what_changes": "the face", "here": "(001)-c(4×4)β"}], "method": {"slab": "The slab has 8 atomic layers, and was built at the bulk's r²SCAN+rVV10 lattice constants. Its lowest two layers are held, as is the underside's ending of H on three dangling bonds in four. The top's reconstruction and cover were chosen, and weren't tested against others. For this record DFT relaxed all but the 28 held atoms of the slab's 74 (Ga₂₄As₃₈H₁₂), in a periodic cell of 11.30 by 11.30 Å at 90° (1.28 nm²) that is 27.5 Å high.", "dft": "Plane-wave PAW DFT in our DFT code, with a cutoff of 510 eV (around which the plane waves fade out), a 2×2 mesh of k-points shifted from Γ by 0.5 and 0.5 of a step, Gaussian smearing of 0.02 eV and a dipole correction. Each gas is one molecule in a box, at the same cutoff. Structures were converged on r²SCAN+rVV10's own forces, to 0.03 eV/Å unless a doubt says otherwise, by our optimiser, in which a learned potential only chooses the next point. Each energy is then a single point with a search for lower electronic states, magnetic ones included. The values in HSE06-D3(BJ), rev-vdW-DF2, RPBE and ωB97M-V are such single points on r²SCAN+rVV10's structures, and not those methods' own minima or saddles. RPBE has no dispersion term, so can put a state that dispersion binds, as it does a large adsorbed molecule, far too high.", "search": "Where a state's sites or forms were searched, that was done with the potential PET-MAD (PET-MAD-S 1.6, learned from r²SCAN without spin), with D3(BJ) added. DFT relaxed the lowest few, and its lowest is given, passing over any that were seen to have split or swapped atoms. A lower form may exist."}, "known_errors": ["This sort of step hasn't been checked against measurements. Where 17 of our saddles' energies from the gas were set against experiments, mostly for small molecules on silicon and metals, r²SCAN+rVV10 was off by 0.38 eV on average (70% of their mean size), and too low in 16. On the same structures the error was 0.30 eV (55%) in rev-vdW-DF2, 0.28 eV (51%) in RPBE.", "On our structures, mostly of non-metals, VASP's single points repeated 133 of r²SCAN+rVV10's barriers to 0.008 eV on average (1% of their mean size), and 159 reaction energies to 0.012 eV (1%). A finer k-mesh moved such values by under 0.01 eV on average (under 1%), and by 0.17 eV at most.", "Energies are electronic ones, extrapolated to no smearing, with no zero-point, thermal or entropy terms and no spin–orbit coupling. They hold for this slab and coverage, and the slab's size wasn't varied for this case."], "doubts": ["Some of these results are doubtful; see the notes after them."], "values": [{"quantity": "adsorption energy", "definition": "The energy with the molecule in the lowest place that was found, less that of the surface and the molecule apart, so it's negative where it binds. No path from the gas was calculated.", "eV": {"r²SCAN+rVV10": -1.91, "HSE06-D3(BJ)": -2.07, "rev-vdW-DF2": -1.42, "RPBE": -0.84}, "agreement": "The slab's 3 methods with dispersion agree on the sign, and span 0.65 eV, or 34% of r²SCAN+rVV10's value. RPBE, without dispersion, has the same sign as r²SCAN+rVV10."}], "states": {"about": "All of these are r²SCAN+rVV10's, unless a key names another method. An atom's number is its place in the cell, and a bonded neighbour is any atom within about 1.3 times the sum of the covalent radii, which at a saddle can be a mere contact. Bader's charges are left out where their basins were doubtful, and on a slab with covalent bonds between like atoms, where their signs can mislead. Löwdin's are on another scale, and are too positive by the electrons that their orbitals miss, as their mean shows. A slab's gap and edges are those of the whole thin slab at its k-points, surface states and underside included, so they aren't the material's own. Those points omit Γ, so they can overstate even the slab's gap, and serve only to compare states. Where a molecule has no bound empty level, its LUMO is a state of its box. The dipole is the whole cell's, and is positive where its positive end is on top.", "each": [{"state": "the surface", "formula": "Ga₂₄As₃₈H₁₂", "forms_relaxed_by_dft": 1, "loewdin_charges_e": {"mean of all atoms": 0.03}, "gap_eV": {"r²SCAN+rVV10": 1.23, "HSE06-D3(BJ)": 1.66}, "band_edges_from_the_vacuum_eV": {"r²SCAN+rVV10": {"highest_filled": -5.29, "lowest_empty": -4.06}, "HSE06-D3(BJ)": {"highest_filled": -5.5, "lowest_empty": -3.84}}, "dipole_e_Å": -0.42}, {"state": "InCH₃ in the gas", "formula": "InCH₃", "bonded_neighbours_Å": {"In1": "C2 2.23", "C2": "H4 1.09, H5 1.09, H3 1.09, In1 2.23"}, "loewdin_charges_e": {"In1": 0.42, "C2": -0.84, "mean of all atoms": 0.03}, "homo_lumo_gap_eV": {"r²SCAN+rVV10": 2.76, "HSE06-D3(BJ)": 3.22}}, {"state": "InCH₃ on the surface", "formula": "Ga₂₄InAs₃₈CH₁₅", "forms_relaxed_by_dft": 8, "bonded_neighbours_Å": {"In75": "C76 2.17, As8 2.76, As13 2.76, As6 2.79", "C76": "H78 1.09, H77 1.09, H79 1.09, In75 2.17"}, "loewdin_charges_e": {"In75": 0.46, "C76": -0.76, "mean of all atoms": 0.03}, "gap_eV": {"r²SCAN+rVV10": 0.63, "HSE06-D3(BJ)": 1.0}, "band_edges_from_the_vacuum_eV": {"r²SCAN+rVV10": {"highest_filled": -4.62, "lowest_empty": -3.99}, "HSE06-D3(BJ)": {"highest_filled": -4.8, "lowest_empty": -3.8}}, "dipole_e_Å": -0.39, "positions_Å": "As6 8.76 -2.53 16.84; As8 9.89 1.61 15.49; As13 12.90 -1.41 15.49; In75 10.73 -0.57 16.98; C76 11.26 -0.04 19.01; H77 11.43 -0.94 19.59; H78 12.17 0.57 18.99; H79 10.45 0.54 19.46"}]}, "notes_on_the_results": {"doubts": ["With the molecule on it, the slab's own As4–As6 parted, so the adsorption energy includes that opening."]}, "run_times": ["relaxations with the learned potential PET-MAD and D3(BJ) (79 atoms): 353 s on 8 vCPUs (AMD EPYC).", "r²SCAN+rVV10 relaxation in our DFT code, with the learned potential PET-MAD choosing the steps, 9 runs (74 to 79 atoms): 84 to 446 s each on 16 vCPUs (AMD EPYC, AMD EPYC 9755, AMD EPYC 9R45, Intel Xeon 6975P-C).", "r²SCAN+rVV10 single point in our DFT code, with a search for lower electronic states, 9 runs (74 to 79 atoms): 166 to 721 s each on 16 vCPUs (AMD EPYC, Intel Xeon).", "rev-vdW-DF2 single point in our DFT code, with a search for lower electronic states, 2 runs (74 to 79 atoms): 128 to 199 s each on 16 vCPUs (AMD EPYC, Intel Xeon 6975P-C).", "RPBE single point in our DFT code, with a search for lower electronic states, 2 runs (74 to 79 atoms): 193 to 194 s each on 16 vCPUs (AMD EPYC 9755, Intel Xeon).", "HSE06-D3(BJ) single point in our DFT code, with a search for lower electronic states, 2 runs (74 to 79 atoms): 715 to 1,031 s each on 16 vCPUs (AMD EPYC, Intel Xeon).", "ωB97M-V single point in our DFT code, with a search for lower electronic states (74 atoms): 2,272 s on 16 vCPUs (AMD EPYC).", "r²SCAN+rVV10 relaxation of a molecule in our DFT code, with the learned potential PET-MAD choosing the steps (5 atoms): 15 s on 8 vCPUs (AMD EPYC).", "r²SCAN+rVV10 single point of a molecule in our DFT code, with a search for lower electronic states (5 atoms): 22 s on 8 vCPUs (AMD EPYC).", "rev-vdW-DF2 single point of a molecule in our DFT code, with a search for lower electronic states (5 atoms): 11 s on 8 vCPUs (AMD EPYC).", "RPBE single point of a molecule in our DFT code, with a search for lower electronic states (5 atoms): 6 s on 8 vCPUs (AMD EPYC).", "HSE06-D3(BJ) single point of a molecule in our DFT code, with a search for lower electronic states (5 atoms): 13 s on 8 vCPUs (AMD EPYC).", "ωB97M-V single point of a molecule in our DFT code, with a search for lower electronic states (5 atoms): 35 s on 8 vCPUs (AMD EPYC)."]}